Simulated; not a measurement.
{"title": "The resistivity that CuAl's own point defects add", "method": "Plane-wave PAW DFT, at 570 eV with a Fermi–Dirac smearing of 0.1 eV. In a small cell of 80 sites, r²SCAN relaxed each defect from one or more shaken starts with no symmetry, and the lowest end was searched for lower electronic and magnetic states in each functional but LAK, which is run without spin, and only where r²SCAN finds no moment. A moment that gains under 0.01 eV is dropped. That form, and up to two within 0.2 eV of it, were then relaxed with their symmetry held in a large cell of 240 sites at the crystal's own lattice, which chose between them. The resistivity is that of a lone defect in the infinite metal, to all orders in the large cell's self-consistent potential (on 3×3×3 k-points), and is averaged over its equivalent sites and orientations. One at.% is one defect for each 100 of the crystal's atoms. For each self-interstitial (Al and Cu), one further start was the lowest form of our separate search, in which a learned potential proposed forms and DFT relaxed them. Its end was ranked in the large cell too, and is taken if it's lower by about 0.02 eV or more. PBEsol, RPBE and LAK take the same structure, scaled to their own volume of the crystal. It's the cold, dilute limit, with no phonons, clusters or Kondo effect, and with no spin–orbit coupling unless that is named.", "our tests": "In our r²SCAN tests on about ten symmetric defects in six good metals, a denser mesh or a smearing of 0.04 eV changed the resistivity by at most 2%, and a cell of half the size by at most 4% (or 5% for one very weak scatterer). On 28 impurities' places, about twice as many fresh starts of the same kinds found nothing lower by more than about 0.01 eV, but other kinds of start often did. The functionals' spread is no bound on the error.", "lab check": "This method passed its lab check on elemental metals. The main method differed from the measured residual resistivities of 67 solutes and vacancies, in 12 elemental metals, by 30% on average, where our limit for passing is 35%. The 6 vacancies were off by a factor of 1.6 on average (5 too high), and the 12 solutes in cobalt by a factor of 1.6 on average (11 too low). The worst was a magnetic solute, too low by a factor of 4.9 in r²SCAN, but within a quarter in three other functionals. The main method differed from 6 less certain values, among them Ru's only two, by a factor of 2.3 on average. We found no measurement for Rh, Ir or a compound.", "host": {"formula": "CuAl", "structure": "space group C2/m", "space group": "C2/m (12)", "a, b and c in r²SCAN, Å": [11.977, 4.065, 6.856], "α, β and γ, degrees": [90.0, 124.9, 90.0]}, "defects": [{"defect": "Al as an extra atom that has pushed Cu off its site", "the added resistivity in the dilute limit, in µΩ·cm per at.%, as a mean over directions": {"r²SCAN": 6.61, "PBEsol": 6.4, "RPBE": 6.57, "LAK": 6.65}, "the methods' range, as % of their mean": 4, "that resistivity along each axis, in r²SCAN": {"a": 8.11, "b": 5.08, "c": 6.2}, "that resistivity from the small cell, in r²SCAN": {"relaxed": 7.3}, "the relaxed defect, in r²SCAN": {"nearest atoms' distances from it, Å (and those of their sites in the perfect crystal)": ["1 Cu at 2.49 (2.53)", "1 Cu at 2.51 (2.52)", "1 Cu at 2.52 (2.54)", "1 Cu at 2.53 (0.06)", "1 Cu at 2.55 (2.57)", "1 Al at 2.63 (2.53)", "1 Al at 2.64 (2.55)", "1 Al at 2.68 (2.46)", "1 Al at 2.71 (2.45)", "1 Al at 2.73 (2.57)", "1 Al at 2.82 (2.63)"], "largest move of a host atom, Å": 2.55, "swelling of the crystal at a fixed number of sites, Å³, from the stress": 15.1}, "search": {"starts": 9, "of which ended in this form": 1, "next lowest ends, in r²SCAN": [{"eV higher, in the large cell": 0.17, "nearest atoms": {"Cu": 5, "Al": 7}, "shortest distance, Å": 2.47}, {"eV higher, in the small cell": 0.67, "nearest atoms": {"Cu": 8, "Al": 2}, "shortest distance, Å": 2.39}, {"eV higher, in the small cell": 0.67, "nearest atoms": {"Cu": 8, "Al": 2}, "shortest distance, Å": 2.43}]}, "doubts": ["Some of these results are doubtful; see the notes after them."], "notes_on_the_results": {"doubts": ["A host atom has moved 2.55 Å from its site, so the method is less reliable for it."]}}, {"defect": "Cu between the sites", "the added resistivity in the dilute limit, in µΩ·cm per at.%, as a mean over directions": {"r²SCAN": 2.63, "PBEsol": 2.49, "RPBE": 2.53, "LAK": 2.56}, "the methods' range, as % of their mean": 5, "that resistivity along each axis, in r²SCAN": {"a": 2.89, "b": 2.3, "c": 2.63}, "that resistivity from the small cell, in r²SCAN": {"relaxed": 2.72}, "the relaxed defect, in r²SCAN": {"nearest atoms' distances from it, Å (and those of their sites in the perfect crystal)": ["1 Al at 2.36 (2.08)", "2 Al at 2.42 (2.24)", "1 Al at 2.46 (2.32)", "1 Al at 2.47 (2.31)", "1 Al at 2.49 (2.41)", "2 Cu at 2.59 (2.62)", "1 Cu at 2.63 (2.63)", "2 Cu at 2.83 (2.87)"], "largest move of a host atom, Å": 0.28, "swelling of the crystal at a fixed number of sites, Å³, from the stress": 8.4, "Bader charge, e": -1.69}, "search": {"starts": 5, "of which ended in this form": 3, "next lowest ends, in r²SCAN": [{"eV higher, in the small cell": 1.14, "nearest atoms": {"Al": 2, "Cu": 8}, "shortest distance, Å": 2.29}]}}, {"defect": "a vacancy on the Al site 2d", "the added resistivity in the dilute limit, in µΩ·cm per at.%, as a mean over directions": {"r²SCAN": 8.17, "PBEsol": 7.48, "RPBE": 7.24, "LAK": 8.34}, "the methods' range, as % of their mean": 14, "that resistivity along each axis, in r²SCAN": {"a": 9.99, "b": 6.34, "c": 7.61}, "that resistivity from the small cell, in r²SCAN": {"relaxed": 8.81, "with the host's atoms left on their sites": 11.1}, "the relaxed defect, in r²SCAN": {"nearest atoms' distances from the empty site, Å (and those of their sites in the perfect crystal)": ["2 Cu at 2.29 (2.38)", "4 Cu at 2.56 (2.55)", "2 Al at 2.75 (2.88)", "4 Al at 2.79 (2.87)"], "largest move of a host atom, Å": 0.14, "swelling of the crystal at a fixed number of sites, Å³, from the stress": -6.5}, "search": {"starts": 1}, "doubts": ["Some of these results are doubtful; see the notes after them."], "notes_on_the_results": {"doubts": ["These values are the plain vacancy's, which is metastable. "]}}, {"defect": "a vacancy on the Al site 4i (number 1)", "the added resistivity in the dilute limit, in µΩ·cm per at.%, as a mean over directions": {"r²SCAN": 9.79, "PBEsol": 8.82, "RPBE": 8.8, "LAK": 10.1}, "the methods' range, as % of their mean": 14, "that resistivity along each axis, in r²SCAN": {"a": 12.8, "b": 7.84, "c": 8.27}, "that resistivity from the small cell, in r²SCAN": {"relaxed": 10.0, "with the host's atoms left on their sites": 12.5}, "the relaxed defect, in r²SCAN": {"nearest atoms' distances from the empty site, Å (and those of their sites in the perfect crystal)": ["1 Cu at 2.41 (2.49)", "1 Cu at 2.45 (2.43)", "1 Cu at 2.61 (2.60)", "1 Cu at 2.67 (2.61)", "2 Al at 2.72 (2.85)", "2 Al at 2.72 (2.87)", "2 Cu at 2.74 (2.64)", "1 Al at 2.96 (3.06)"], "largest move of a host atom, Å": 0.16, "swelling of the crystal at a fixed number of sites, Å³, from the stress": -3.7}, "search": {"starts": 1}, "doubts": ["Some of these results are doubtful; see the notes after them."], "notes_on_the_results": {"doubts": ["In r²SCAN it lies 0.2 eV above two separate defects, a vacancy on the Cu site 4i (number 2) and Cu on the Al site 4i (number 1), so it's probably only metastable against parting into those."]}}, {"defect": "a vacancy on the Al site 4i (number 2)", "the added resistivity in the dilute limit, in µΩ·cm per at.%, as a mean over directions": {"r²SCAN": 9.39, "PBEsol": 8.51, "RPBE": 8.44, "LAK": 9.57}, "the methods' range, as % of their mean": 13, "that resistivity along each axis, in r²SCAN": {"a": 10.4, "b": 8.85, "c": 8.3}, "that resistivity from the small cell, in r²SCAN": {"relaxed": 9.84, "with the host's atoms left on their sites": 10.7}, "the relaxed defect, in r²SCAN": {"nearest atoms' distances from the empty site, Å (and those of their sites in the perfect crystal)": ["2 Cu at 2.48 (2.50)", "2 Cu at 2.48 (2.52)", "2 Cu at 2.50 (2.53)", "1 Cu at 2.66 (2.66)", "1 Al at 2.72 (2.88)", "1 Cu at 2.75 (2.76)", "1 Al at 2.91 (2.90)", "1 Al at 2.99 (3.06)"], "largest move of a host atom, Å": 0.18, "swelling of the crystal at a fixed number of sites, Å³, from the stress": -4.2}, "search": {"starts": 1}, "doubts": ["Some of these results are doubtful; see the notes after them."], "notes_on_the_results": {"doubts": ["In r²SCAN it lies 0.2 eV above two separate defects, a vacancy on the Cu site 4i (number 2) and Cu on the Al site 4i (number 2), so it's probably only metastable against parting into those."]}}, {"defect": "a vacancy on the Cu site 2a", "the added resistivity in the dilute limit, in µΩ·cm per at.%, as a mean over directions": {"r²SCAN": 3.73, "PBEsol": 3.38, "RPBE": 3.24, "LAK": 3.66}, "the methods' range, as % of their mean": 14, "that resistivity along each axis, in r²SCAN": {"a": 4.63, "b": 3.51, "c": 3.25}, "that resistivity from the small cell, in r²SCAN": {"relaxed": 3.67, "with the host's atoms left on their sites": 3.68}, "the relaxed defect, in r²SCAN": {"nearest atoms' distances from the empty site, Å (and those of their sites in the perfect crystal)": ["4 Al at 2.41 (2.50)", "2 Al at 2.47 (2.60)", "4 Cu at 2.55 (2.54)"], "largest move of a host atom, Å": 0.13, "swelling of the crystal at a fixed number of sites, Å³, from the stress": -4.9}, "search": {"starts": 1}}, {"defect": "a vacancy on the Cu site 4i (number 1)", "the added resistivity in the dilute limit, in µΩ·cm per at.%, as a mean over directions": {"r²SCAN": 3.37, "PBEsol": 3.12, "RPBE": 3.0, "LAK": 3.32}, "the methods' range, as % of their mean": 12, "that resistivity along each axis, in r²SCAN": {"a": 3.62, "b": 3.05, "c": 2.95}, "that resistivity from the small cell, in r²SCAN": {"relaxed": 3.43, "with the host's atoms left on their sites": 4.55}, "the relaxed defect, in r²SCAN": {"nearest atoms' distances from the empty site, Å (and those of their sites in the perfect crystal)": ["1 Al at 2.16 (2.38)", "1 Al at 2.23 (2.43)", "2 Al at 2.38 (2.52)", "1 Cu at 2.53 (2.54)", "2 Cu at 2.65 (2.62)", "1 Cu at 2.67 (2.63)", "1 Al at 2.69 (2.76)"], "largest move of a host atom, Å": 0.24, "swelling of the crystal at a fixed number of sites, Å³, from the stress": -5.5}, "search": {"starts": 1}}, {"defect": "a vacancy on the Cu site 4i (number 2)", "the added resistivity in the dilute limit, in µΩ·cm per at.%, as a mean over directions": {"r²SCAN": 2.86, "PBEsol": 2.66, "RPBE": 2.59, "LAK": 2.8}, "the methods' range, as % of their mean": 10, "that resistivity along each axis, in r²SCAN": {"a": 3.2, "b": 2.57, "c": 2.57}, "that resistivity from the small cell, in r²SCAN": {"relaxed": 2.92, "with the host's atoms left on their sites": 3.42}, "the relaxed defect, in r²SCAN": {"nearest atoms' distances from the empty site, Å (and those of their sites in the perfect crystal)": ["1 Al at 2.38 (2.49)", "2 Al at 2.40 (2.53)", "2 Al at 2.52 (2.55)", "1 Al at 2.52 (2.61)", "1 Cu at 2.54 (2.54)", "1 Al at 2.56 (2.66)", "2 Cu at 2.64 (2.62)", "1 Cu at 2.65 (2.63)"], "largest move of a host atom, Å": 0.13, "swelling of the crystal at a fixed number of sites, Å³, from the stress": -4.2}, "search": {"starts": 1}}, {"defect": "Al on the Cu site 2a", "the added resistivity in the dilute limit, in µΩ·cm per at.%, as a mean over directions": {"r²SCAN": 3.0, "PBEsol": 2.91, "RPBE": 2.87, "LAK": 3.03}, "the methods' range, as % of their mean": 5, "that resistivity along each axis, in r²SCAN": {"a": 3.42, "b": 2.35, "c": 2.73}, "that resistivity from the small cell, in r²SCAN": {"relaxed": 3.29, "with the host's atoms left on their sites": 4.5}, "the relaxed defect, in r²SCAN": {"nearest atoms' distances from it, Å (and those of their sites in the perfect crystal)": ["2 Cu at 2.50 (2.54)", "2 Cu at 2.51 (2.54)", "4 Al at 2.61 (2.50)", "2 Al at 2.74 (2.60)"], "largest move of a host atom, Å": 0.14, "swelling of the crystal at a fixed number of sites, Å³, from the stress": 7.0}, "search": {"starts": 1}}, {"defect": "Al on the Cu site 4i (number 1)", "the added resistivity in the dilute limit, in µΩ·cm per at.%, as a mean over directions": {"r²SCAN": 2.73, "PBEsol": 2.59, "RPBE": 2.65, "LAK": 2.72}, "the methods' range, as % of their mean": 5, "that resistivity along each axis, in r²SCAN": {"a": 3.4, "b": 2.27, "c": 2.42}, "that resistivity from the small cell, in r²SCAN": {"relaxed": 2.98, "with the host's atoms left on their sites": 4.61}, "the relaxed defect, in r²SCAN": {"nearest atoms' distances from it, Å (and those of their sites in the perfect crystal)": ["1 Cu at 2.46 (2.49)", "1 Al at 2.52 (2.44)", "1 Cu at 2.56 (2.53)", "2 Cu at 2.56 (2.61)", "1 Al at 2.57 (2.49)", "2 Al at 2.63 (2.47)", "2 Al at 2.79 (2.71)", "1 Al at 2.82 (2.70)"], "largest move of a host atom, Å": 0.17, "distance from the site's middle, Å": 0.1, "swelling of the crystal at a fixed number of sites, Å³, from the stress": 6.7}, "search": {"starts": 1}}, {"defect": "Al on the Cu site 4i (number 2)", "the added resistivity in the dilute limit, in µΩ·cm per at.%, as a mean over directions": {"r²SCAN": 2.92, "PBEsol": 2.78, "RPBE": 2.73, "LAK": 2.86}, "the methods' range, as % of their mean": 7, "that resistivity along each axis, in r²SCAN": {"a": 3.63, "b": 2.45, "c": 2.42}, "that resistivity from the small cell, in r²SCAN": {"relaxed": 3.09, "with the host's atoms left on their sites": 4.76}, "the relaxed defect, in r²SCAN": {"nearest atoms' distances from it, Å (and those of their sites in the perfect crystal)": ["1 Cu at 2.49 (2.52)", "1 Cu at 2.55 (2.53)", "2 Cu at 2.56 (2.60)", "2 Al at 2.63 (2.49)", "1 Al at 2.63 (2.55)", "2 Al at 2.67 (2.62)", "1 Al at 2.74 (2.59)", "1 Al at 2.75 (2.68)"], "largest move of a host atom, Å": 0.15, "distance from the site's middle, Å": 0.1, "swelling of the crystal at a fixed number of sites, Å³, from the stress": 5.9}, "search": {"starts": 1}}, {"defect": "Cu on the Al site 2d", "the added resistivity in the dilute limit, in µΩ·cm per at.%, as a mean over directions": {"r²SCAN": 2.88, "PBEsol": 2.68, "RPBE": 2.62, "LAK": 2.82}, "the methods' range, as % of their mean": 9, "that resistivity along each axis, in r²SCAN": {"a": 3.64, "b": 2.32, "c": 2.55}, "that resistivity from the small cell, in r²SCAN": {"relaxed": 3.11, "with the host's atoms left on their sites": 4.3}, "the relaxed defect, in r²SCAN": {"nearest atoms' distances from it, Å (and those of their sites in the perfect crystal)": ["2 Cu at 2.40 (2.38)", "4 Cu at 2.57 (2.55)", "2 Al at 2.76 (2.88)", "4 Al at 2.77 (2.87)"], "largest move of a host atom, Å": 0.12, "swelling of the crystal at a fixed number of sites, Å³, from the stress": -3.2, "Bader charge, e": -0.35}, "search": {"starts": 1}}, {"defect": "Cu on the Al site 4i (number 1)", "the added resistivity in the dilute limit, in µΩ·cm per at.%, as a mean over directions": {"r²SCAN": 3.14, "PBEsol": 2.88, "RPBE": 2.89, "LAK": 3.13}, "the methods' range, as % of their mean": 9, "that resistivity along each axis, in r²SCAN": {"a": 3.8, "b": 2.54, "c": 2.63}, "that resistivity from the small cell, in r²SCAN": {"relaxed": 3.3, "with the host's atoms left on their sites": 4.48}, "the relaxed defect, in r²SCAN": {"nearest atoms' distances from it, Å (and those of their sites in the perfect crystal)": ["1 Cu at 2.46 (2.44)", "1 Cu at 2.49 (2.47)", "2 Cu at 2.66 (2.59)", "1 Cu at 2.66 (2.67)", "2 Al at 2.70 (2.84)", "1 Cu at 2.70 (2.65)", "2 Al at 2.74 (2.87)", "1 Al at 2.88 (2.98)"], "largest move of a host atom, Å": 0.14, "distance from the site's middle, Å": 0.08, "swelling of the crystal at a fixed number of sites, Å³, from the stress": -3.0, "Bader charge, e": -0.26}, "search": {"starts": 1}}, {"defect": "Cu on the Al site 4i (number 2)", "the added resistivity in the dilute limit, in µΩ·cm per at.%, as a mean over directions": {"r²SCAN": 3.27, "PBEsol": 2.99, "RPBE": 2.91, "LAK": 3.26}, "the methods' range, as % of their mean": 12, "that resistivity along each axis, in r²SCAN": {"a": 3.93, "b": 2.7, "c": 3.0}, "that resistivity from the small cell, in r²SCAN": {"relaxed": 3.5, "with the host's atoms left on their sites": 4.11}, "the relaxed defect, in r²SCAN": {"nearest atoms' distances from it, Å (and those of their sites in the perfect crystal)": ["2 Cu at 2.51 (2.49)", "2 Cu at 2.52 (2.50)", "2 Cu at 2.54 (2.56)", "1 Al at 2.67 (2.81)", "1 Cu at 2.68 (2.69)", "1 Cu at 2.72 (2.72)", "1 Al at 2.80 (2.90)", "1 Al at 3.04 (3.13)"], "largest move of a host atom, Å": 0.15, "distance from the site's middle, Å": 0.07, "swelling of the crystal at a fixed number of sites, Å³, from the stress": -2.5, "Bader charge, e": -0.1}, "search": {"starts": 1}}], "off its composition": {"about": "The host's chemical potentials are those of dilute vacancies and antisites (and of any self-interstitials that were calculated) at a low temperature. An excess is held by the commonest of them, as long as that has under 2% of its sites at 400 °C. Near that limit, or near a switch, several defects share it. In our tests the given value was then up to 45% off at that limit, and up to severalfold or more at a switch. No second phase is allowed for, so a real compound may not get that far off its composition.", "energies of formation at the exact composition, eV": {"Al as an extra atom that has pushed Cu off its site": {"r²SCAN": 0.88, "PBEsol": 0.95, "RPBE": 0.81}, "Cu between the sites": {"r²SCAN": 0.5, "PBEsol": 0.52, "RPBE": 0.45}, "a vacancy on the Al site 2d": {"r²SCAN": 1.05, "PBEsol": 1.06, "RPBE": 0.86}, "a vacancy on the Al site 4i (number 1)": {"r²SCAN": 1.44, "PBEsol": 1.49, "RPBE": 1.21}, "a vacancy on the Al site 4i (number 2)": {"r²SCAN": 1.66, "PBEsol": 1.72, "RPBE": 1.37}, "a vacancy on the Cu site 2a": {"r²SCAN": 0.78, "PBEsol": 0.69, "RPBE": 0.63}, "a vacancy on the Cu site 4i (number 1)": {"r²SCAN": 0.64, "PBEsol": 0.55, "RPBE": 0.5}, "a vacancy on the Cu site 4i (number 2)": {"r²SCAN": 0.44, "PBEsol": 0.42, "RPBE": 0.36}, "Al on the Cu site 2a": {"r²SCAN": 0.46, "PBEsol": 0.51, "RPBE": 0.43}, "Al on the Cu site 4i (number 1)": {"r²SCAN": 0.68, "PBEsol": 0.7, "RPBE": 0.6}, "Al on the Cu site 4i (number 2)": {"r²SCAN": 0.55, "PBEsol": 0.57, "RPBE": 0.5}, "Cu on the Al site 2d": {"r²SCAN": 0.44, "PBEsol": 0.42, "RPBE": 0.36}, "Cu on the Al site 4i (number 1)": {"r²SCAN": 0.79, "PBEsol": 0.77, "RPBE": 0.64}, "Cu on the Al site 4i (number 2)": {"r²SCAN": 1.0, "PBEsol": 0.99, "RPBE": 0.83}}, "an excess of Cu": {"is held by": {"r²SCAN": "Cu on the Al site 2d", "PBEsol": "Cu on the Al site 2d", "RPBE": "Cu on the Al site 2d"}, "added resistivity in the dilute limit, µΩ·cm for each at.% more Cu": {"r²SCAN": 2.88, "PBEsol": 2.68, "RPBE": 2.62}}, "the switch for Al": "As the excess grows another defect takes it over, unless a second phase forms first. In equilibrium at 400 °C, with no vibrations, the fraction of their sites that each has at that switch is about 6e-04 in r²SCAN, 3e-03 in PBEsol and 6e-03 in RPBE.", "an excess of Al, below the switch": {"is held by": {"r²SCAN": "a vacancy on the Cu site 4i (number 2)", "PBEsol": "a vacancy on the Cu site 4i (number 2)", "RPBE": "a vacancy on the Cu site 4i (number 2)"}, "added resistivity in the dilute limit, µΩ·cm for each at.% more Al": {"r²SCAN": 5.72, "PBEsol": 5.32, "RPBE": 5.18}}, "an excess of Al, above the switch": {"is held by": {"r²SCAN": "Al on the Cu site 2a", "PBEsol": "Al on the Cu site 2a", "RPBE": "Al on the Cu site 2a"}, "added resistivity in the dilute limit, µΩ·cm for each at.% more Al": {"r²SCAN": 3.0, "PBEsol": 2.91, "RPBE": 2.87}}}, "series": ["The resistivity of compounds for wiring that are off their composition", "The resistivity of self-interstitials in conductors for wiring", "The resistivity of vacancies in conductors for wiring", "The resistivity of antisites in conductors for wiring"], "structures, in r²SCAN": {"crystal": {"primitive vectors, Å": [[0.0, -4.0646, 0.0], [-5.9887, 2.0323, 0.0005], [-2.067, 2.0323, -5.6235]], "atoms, Å": ["Al -4.0278 0 -2.8115", "Al -2.0112 -2.0323 -3.0278", "Al -6.0445 2.0323 -2.5952", "Al -1.4504 -2.0323 -0.0246", "Al -6.6052 2.0323 -5.5984", "Cu 0 0 0", "Cu -5.9096 0 -4.2724", "Cu -2.146 0 -1.3506", "Cu -3.792 -2.0323 -1.2823", "Cu -4.2636 2.0323 -4.3407"], "supercell, in primitive vectors": [[4, 1, 1], [-2, 1, 1], [-1, -3, 1]]}, "Al as an extra atom that has pushed Cu off its site": {"place in the crystal, Å": [5.979, 18.344, 0.031], "nearest atoms, from there": ["Al 0 0 0", "Cu 2.107 -0.06 1.335", "Cu -2.145 -0.073 1.304", "Cu -2.09 -0.032 -1.399", "Cu -0.11 1.936 -1.625", "Cu 2.173 -0.062 -1.326", "Al -1.516 -2.148 -0.065", "Al 1.525 -2.151 -0.032", "Al 1.724 2.055 0.04", "Al -1.76 2.054 0.094", "Al 0.089 -0.042 2.723", "Al -0.06 -0.188 -2.813", "Cu 0.003 3.952 -0.028", "Al -1.975 1.979 2.835", "Al -1.941 -2.094 2.794", "Al 1.986 -2.089 -2.866", "Al 2.045 1.981 -2.907", "Cu 0.008 -4.119 -0.032", "Al 2.013 2.009 3.012", "Al 2.01 -2.11 3", "Al -2.011 -2.123 -3.073", "Al -2.085 2.012 -3.149", "Al -4.509 -0.047 -0.001", "Cu 3.796 -2.082 1.262"]}, "Cu between the sites": {"place in the crystal, Å": [-1.923, 0.0, -3.976], "nearest atoms, from there": ["Cu 0 0 0", "Al 1.494 0 -1.828", "Al -0.099 -2.203 1.005", "Al -0.099 2.203 1.005", "Al 1.966 0 1.482", "Al -1.735 0 -1.754", "Al -2.174 0 1.218", "Cu -0.138 1.989 -1.649", "Cu -0.138 -1.989 -1.649", "Cu -0.224 0 2.618", "Cu 1.988 1.997 -0.285", "Cu 1.988 -1.997 -0.285", "Cu -2.348 -2.038 -0.363", "Cu -2.348 2.038 -0.363", "Cu 3.685 0 -0.359", "Cu -1.886 -2.042 2.724", "Cu -1.886 2.042 2.724", "Cu -4.004 0 -0.299", "Cu 2.066 2.068 -2.977", "Cu 2.066 -2.068 -2.977", "Cu -2.287 2.05 -3.013", "Cu -2.287 -2.05 -3.013", "Cu 1.917 0 4", "Al 0.466 -2.034 3.958", "Al 0.466 2.034 3.958", "Al 3.892 2.034 1.162", "Al 3.892 -2.034 1.162"]}, "a vacancy on the Al site 2d": {"place in the crystal, Å": [-4.028, 0.0, -2.811], "nearest atoms, from there": ["Cu -1.79 0 -1.428", "Cu 1.79 0 1.428", "Cu -0.246 -2.05 -1.507", "Cu 0.246 -2.05 1.507", "Cu -0.246 2.05 -1.507", "Cu 0.246 2.05 1.507", "Al 0.47 0 -2.708", "Al -0.47 0 2.708", "Al -1.97 -1.957 0.229", "Al 1.97 -1.957 -0.229", "Al -1.97 1.957 0.229", "Al 1.97 1.957 -0.229", "Al -3.935 0 -0.236", "Al 3.935 0 0.236", "Cu -1.947 2.021 2.797", "Cu -1.947 -2.021 2.797", "Cu 1.947 2.021 -2.797", "Cu 1.947 -2.021 -2.797", "Al 0 -4.052 0", "Al 0 4.052 0", "Al -2.557 -2.016 -2.743", "Al 2.557 -2.016 2.743", "Al -2.557 2.016 -2.743", "Al 2.557 2.016 2.743", "Al -3.401 0 2.774", "Al 3.401 0 -2.774"]}, "a vacancy on the Al site 4i (number 1)": {"place in the crystal, Å": [-2.011, -2.032, -3.028], "nearest atoms, from there": ["Cu -1.717 0 1.692", "Cu 2.086 0 -1.282", "Cu -0.065 0 -2.609", "Cu -2.295 0 -1.373", "Al 1.866 -1.93 0.407", "Al 1.866 1.93 0.407", "Al -1.885 -1.961 0.148", "Al -1.885 1.961 0.148", "Cu -0.16 -2.096 1.756", "Cu -0.16 2.096 1.756", "Al 0.543 0 2.909", "Al 1.371 -2.024 -2.534", "Al 1.371 2.024 -2.534", "Al -1.498 2.028 -2.633", "Al -1.498 -2.028 -2.633", "Al 3.917 0 0.226", "Al -3.982 0 0.446", "Al 0.02 -4.044 0.017", "Al 0.02 4.044 0.017", "Cu 2.008 -2.029 3.016", "Cu 2.008 2.029 3.016", "Al -2.507 2.017 3.004", "Al -2.507 -2.017 3.004", "Cu 2.131 0 -3.874", "Cu 3.731 -2.041 -1.297", "Cu 3.731 2.041 -1.297", "Cu -2.201 0 -3.962"]}, "a vacancy on the Al site 4i (number 2)": {"place in the crystal, Å": [-1.45, -2.032, -0.025], "nearest atoms, from there": ["Cu 1.448 -2.017 0.03", "Cu 1.448 2.017 0.03", "Cu -0.709 -2.001 -1.29", "Cu -0.709 2.001 -1.29", "Cu -0.748 2.017 1.277", "Cu -0.748 -2.017 1.277", "Cu -2.353 0 -1.248", "Al -0.408 0 2.688", "Cu -2.391 0 1.359", "Al 2.914 0 0.061", "Al -0.539 0 -2.936", "Al 1.378 -2.021 -2.535", "Al 1.378 2.021 -2.535", "Al 1.5 2.036 2.587", "Al 1.5 -2.036 2.587", "Al -3.061 2.025 0.049", "Al -3.061 -2.025 0.049", "Al -0.002 -4.032 -0.009", "Al -0.002 4.032 -0.009", "Al -2.565 -2.021 -2.778", "Al -2.565 2.021 -2.778", "Cu 3.643 2.029 -1.251", "Cu 3.643 -2.029 -1.251", "Cu 3.605 2.031 1.374", "Cu 3.605 -2.031 1.374", "Al 3.398 0 -2.767"]}, "a vacancy on the Cu site 2a": {"place in the crystal, Å": [0.0, 0.0, 0.0], "nearest atoms, from there": ["Al -1.406 -1.954 -0.032", "Al 1.406 1.954 0.032", "Al 1.406 -1.954 0.032", "Al -1.406 1.954 -0.032", "Al 0.024 0 2.472", "Al -0.024 0 -2.472", "Cu -2.166 0 -1.339", "Cu 2.166 0 1.339", "Cu -2.22 0 1.255", "Cu 2.22 0 -1.255", "Al -1.937 2.013 2.776", "Al -1.937 -2.013 2.776", "Al 1.937 2.013 -2.776", "Al 1.937 -2.013 -2.776", "Cu 0 -4.003 0", "Cu 0 4.003 0", "Al -1.996 -2.009 -3.004", "Al 1.996 2.009 3.004", "Al 1.996 -2.009 3.004", "Al -1.996 2.009 -3.004", "Cu -3.801 -2.032 -1.284", "Cu 3.801 2.032 1.284", "Cu 3.801 -2.032 1.284", "Cu -3.801 2.032 -1.284", "Al -4.55 0 0.023", "Al 4.55 0 -0.023"]}, "a vacancy on the Cu site 4i (number 1)": {"place in the crystal, Å": [-5.91, 0.0, -4.272], "nearest atoms, from there": ["Al 1.656 0 1.384", "Al -1.908 0 1.158", "Al -0.643 -1.942 -1.212", "Al -0.643 1.942 -1.212", "Cu -2.136 0 -1.357", "Cu 1.665 -2.055 -0.04", "Cu 1.665 2.055 -0.04", "Cu 0.029 0 -2.665", "Al 2.352 0 -1.31", "Al -0.13 -2.103 1.697", "Al -0.13 2.103 1.697", "Cu 1.679 2.011 -2.663", "Cu 1.679 -2.011 -2.663", "Cu 0.004 -4.058 0.003", "Cu 0.004 4.058 0.003", "Cu 2.104 -2.025 2.962", "Cu 2.104 2.025 2.962", "Cu -2.216 2.027 2.919", "Cu -2.216 -2.027 2.919", "Cu -4.319 0 -0.057", "Al -3.585 2.023 -1.385", "Al -3.585 -2.023 -1.385", "Al 1.371 0 4.284", "Al -1.524 0 4.247", "Al -2.22 0 -3.945"]}, "a vacancy on the Cu site 4i (number 2)": {"place in the crystal, Å": [-3.792, -2.032, -1.282], "nearest atoms, from there": ["Al 1.716 0 -1.646", "Al -0.696 1.948 1.218", "Al -0.696 -1.948 1.218", "Al -0.216 -1.994 -1.528", "Al -2.194 0 -1.242", "Al -0.216 1.994 -1.528", "Cu -2.19 0 1.294", "Al 2.263 0 1.198", "Cu 1.655 -2.052 -0.079", "Cu 1.655 2.052 -0.079", "Cu -0.067 0 2.653", "Cu -0.467 0 -3.041", "Cu 1.579 2.016 2.535", "Cu 1.579 -2.016 2.535", "Cu 0 -4.048 -0.006", "Cu 0 4.048 -0.006", "Cu -2.11 -2.03 -2.983", "Cu -2.11 2.03 -2.983", "Cu -4.339 0 -0.068", "Al -3.635 2.024 1.258", "Al -3.635 -2.024 1.258", "Al -2.15 0 3.881", "Al 3.733 -2.031 -1.318", "Al 3.733 2.031 -1.318", "Al 1.83 0 4.084", "Cu 3.788 -2.028 1.282", "Cu 3.788 2.028 1.282"]}, "Al on the Cu site 2a": {"place in the crystal, Å": [0.0, 0.0, 0.0], "nearest atoms, from there": ["Al 0 0 0", "Cu -2.102 0 -1.355", "Cu 2.102 0 1.355", "Cu -2.149 0 1.292", "Cu 2.149 0 -1.292", "Al -1.537 -2.114 -0.02", "Al 1.537 2.114 0.02", "Al 1.537 -2.114 0.02", "Al -1.537 2.114 -0.02", "Al 0.079 0 2.739", "Al -0.079 0 -2.739", "Al -1.953 2.03 2.82", "Al -1.953 -2.03 2.82", "Al 1.953 2.03 -2.82", "Al 1.953 -2.03 -2.82", "Cu 0 -4.073 0", "Cu 0 4.073 0", "Al -2.004 -2.058 -3.032", "Al 2.004 2.058 3.032", "Al 2.004 -2.058 3.032", "Al -2.004 2.058 -3.032", "Cu -3.796 -2.03 -1.301", "Cu 3.796 2.03 1.301", "Cu 3.796 -2.03 1.301", "Cu -3.796 2.03 -1.301", "Al -4.525 0 0.027", "Al 4.525 0 -0.027"]}, "Al on the Cu site 4i (number 1)": {"place in the crystal, Å": [-5.91, 0.0, -4.272], "nearest atoms, from there": ["Al 0.005 0 -0.104", "Al 1.959 0 1.488", "Cu -2.129 0 -1.326", "Al -2.136 0 1.319", "Cu 1.613 -1.998 -0.076", "Cu 1.613 1.998 -0.076", "Cu 0.048 0 -2.662", "Al -0.755 -2.117 -1.465", "Al -0.755 2.117 -1.465", "Al -0.129 -2.092 1.73", "Al -0.129 2.092 1.73", "Al 2.488 0 -1.447", "Cu 1.696 2.035 -2.707", "Cu 1.696 -2.035 -2.707", "Cu -0.008 -4.05 -0.007", "Cu -0.008 4.05 -0.007", "Cu 2.122 -2.032 3.001", "Cu 2.122 2.032 3.001", "Cu -2.233 2.031 2.933", "Cu -2.233 -2.031 2.933", "Cu -4.336 0 -0.064", "Al -3.609 2.039 -1.368", "Al -3.609 -2.039 -1.368", "Al 1.368 0 4.306", "Al -2.202 0 -3.958", "Al -1.534 0 4.268"]}, "Al on the Cu site 4i (number 2)": {"place in the crystal, Å": [-3.792, -2.032, -1.282], "nearest atoms, from there": ["Al 0.029 0 0.101", "Cu -2.176 0 1.257", "Al 1.817 0 -1.823", "Cu 1.636 -1.99 -0.072", "Cu 1.636 1.99 -0.072", "Al -0.229 -2.072 -1.563", "Al -0.229 2.072 -1.563", "Cu -0.067 0 2.649", "Al -0.813 2.113 1.419", "Al -0.813 -2.113 1.419", "Al -2.293 0 -1.378", "Al 2.468 0 1.345", "Cu -0.456 0 -3.06", "Cu 1.583 2.03 2.559", "Cu 1.583 -2.03 2.559", "Cu -0.002 -4.056 0.013", "Cu -0.002 4.056 0.013", "Cu -2.121 -2.032 -2.995", "Cu -2.121 2.032 -2.995", "Cu -4.335 0 -0.066", "Al -3.66 2.04 1.26", "Al -3.66 -2.04 1.26", "Al -2.15 0 3.897", "Al 3.74 -2.039 -1.319", "Al 3.74 2.039 -1.319"]}, "Cu on the Al site 2d": {"place in the crystal, Å": [-4.028, 0.0, -2.811], "nearest atoms, from there": ["Cu 0 0 0", "Cu -1.88 0 -1.486", "Cu 1.88 0 1.486", "Cu -0.25 -2.05 -1.528", "Cu 0.25 -2.05 1.528", "Cu -0.25 2.05 -1.528", "Cu 0.25 2.05 1.528", "Al 0.491 0 -2.719", "Al -0.491 0 2.719", "Al -1.968 -1.939 0.231", "Al 1.968 -1.939 -0.231", "Al -1.968 1.939 0.231", "Al 1.968 1.939 -0.231", "Al -3.975 0 -0.231", "Al 3.975 0 0.231", "Cu -1.957 2.03 2.814", "Cu -1.957 -2.03 2.814", "Cu 1.957 2.03 -2.814", "Cu 1.957 -2.03 -2.814", "Al 0 -4.059 0", "Al 0 4.059 0", "Al -2.577 -2.032 -2.781", "Al 2.577 -2.032 2.781", "Al -2.577 2.032 -2.781", "Al 2.577 2.032 2.781", "Al -3.405 0 2.78", "Al 3.405 0 -2.78"]}, "Cu on the Al site 4i (number 1)": {"place in the crystal, Å": [-2.011, -2.032, -3.028], "nearest atoms, from there": ["Cu 0.005 0 0.078", "Cu 2.098 0 -1.276", "Cu -1.784 0 1.762", "Cu -0.06 0 -2.585", "Cu -2.275 0 -1.36", "Cu -0.153 -2.079 1.735", "Cu -0.153 2.079 1.735", "Al 1.873 -1.924 0.405", "Al 1.873 1.924 0.405", "Al -1.908 -1.959 0.162", "Al -1.908 1.959 0.162", "Al 0.566 0 2.899", "Al 1.385 -2.026 -2.559", "Al 1.385 2.026 -2.559", "Al -1.502 2.029 -2.642", "Al -1.502 -2.029 -2.642", "Al 3.964 0 0.21", "Al -4.008 0 0.439", "Al 0.017 -4.068 0.015", "Al 0.017 4.068 0.015", "Cu 2.015 -2.036 3.025", "Cu 2.015 2.036 3.025", "Cu 2.134 0 -3.883", "Al -2.524 2.032 3.032", "Al -2.524 -2.032 3.032", "Cu 3.731 -2.039 -1.295", "Cu 3.731 2.039 -1.295"]}, "Cu on the Al site 4i (number 2)": {"place in the crystal, Å": [-1.45, -2.032, -0.025], "nearest atoms, from there": ["Cu -0.004 0 0.073", "Cu -0.702 -2.024 -1.3", "Cu -0.702 2.024 -1.3", "Cu 1.446 -2.059 0.032", "Cu 1.446 2.059 0.032", "Cu -0.756 2.053 1.297", "Cu -0.756 -2.053 1.297", "Cu -2.346 0 -1.236", "Al -0.427 0 2.714", "Cu -2.396 0 1.361", "Al 2.798 0 0.058", "Al -0.531 0 -2.923", "Al 1.392 -2.028 -2.544", "Al 1.392 2.028 -2.544", "Al 1.513 2.048 2.601", "Al 1.513 -2.048 2.601", "Al -3.082 2.032 0.051", "Al -3.082 -2.032 0.051", "Al -0.006 -4.067 -0.005", "Al -0.006 4.067 -0.005", "Al -2.565 -2.025 -2.78", "Al -2.565 2.025 -2.78", "Cu 3.647 2.024 -1.245", "Cu 3.647 -2.024 -1.245", "Cu 3.605 2.028 1.367", "Cu 3.605 -2.028 1.367", "Al 3.402 0 -2.773"]}}, "run_times": ["r²SCAN relaxation of the perfect crystal (10 atoms): 43 s on 8 vCPUs (AMD EPYC).", "r²SCAN relaxations from several starts, without symmetry, in the DFT code, 16 runs (79 to 81 atoms): 415 to 2,470 s each on 16 vCPUs (AMD EPYC, Intel Xeon).", "r²SCAN relaxation, in which at least one calculation stopped for want of memory, 11 runs: 253 to 826 s each on 16 vCPUs (AMD EPYC).", "r²SCAN relaxation, 10 runs (239 to 241 atoms): 17 to 29 s each on one H200.", "r²SCAN relaxation (241 atoms): 32 s on one H100.", "r²SCAN search for lower electronic states in the DFT code, in which at least one calculation stopped for want of memory: 561 s on 16 vCPUs (AMD EPYC).", "r²SCAN search for lower electronic states in the DFT code (81 atoms): 26 s on one H100.", "PBEsol stresses of the perfect crystal, for its volume, in the DFT code (10 atoms): 108 s on 8 vCPUs (AMD EPYC).", "PBEsol search for lower electronic states in the DFT code, 14 runs (79 to 81 atoms): 200 to 464 s each on 16 vCPUs (AMD EPYC).", "RPBE stresses of the perfect crystal, for its volume, in the DFT code (10 atoms): 80 s on 8 vCPUs (AMD EPYC).", "RPBE search for lower electronic states in the DFT code, 14 runs (79 to 81 atoms): 225 to 369 s each on 16 vCPUs (AMD EPYC).", "r²SCAN residual resistivity in the DFT code, in which at least one calculation stopped for want of memory: 990 s on 16 vCPUs (Intel Xeon).", "r²SCAN residual resistivity in the DFT code (241 atoms): 73 s on one H100.", "PBEsol residual resistivity in the DFT code, in which at least one calculation stopped for want of memory: 674 s on 16 vCPUs (Intel Xeon).", "PBEsol residual resistivity in the DFT code (241 atoms): 60 s on one H100.", "RPBE residual resistivity in the DFT code, in which at least one calculation stopped for want of memory, 2 runs: 390 to 561 s each on 16 vCPUs (AMD EPYC, Intel Xeon).", "RPBE residual resistivity in the DFT code (241 atoms): 32 s on one H100.", "LAK stresses of the perfect crystal, for its volume, in the DFT code (10 atoms): 170 s on 8 vCPUs (AMD EPYC).", "LAK residual resistivity in the DFT code, in which at least one calculation stopped for want of memory: 226 s on 16 vCPUs (Intel Xeon).", "LAK residual resistivity in the DFT code (241 atoms): 43 s on one H100.", "r²SCAN residual resistivity in the DFT code, 39 runs (79 to 241 atoms): 220 to 1,337 s each on 16 vCPUs (AMD EPYC, Intel Xeon).", "r²SCAN single point on the perfect supercell in the DFT code, 2 runs (80 to 240 atoms): 45 to 86 s each on 16 vCPUs (AMD EPYC).", "PBEsol single point on the perfect supercell in the DFT code (240 atoms): 87 s on 16 vCPUs (AMD EPYC).", "RPBE single point on the perfect supercell in the DFT code (240 atoms): 68 s on 16 vCPUs (AMD EPYC).", "r²SCAN stresses of the perfect crystal, for its volume, in the DFT code (10 atoms): 105 s on 8 vCPUs (AMD EPYC).", "r²SCAN search for lower electronic states in the DFT code, 13 runs (79 to 81 atoms): 376 to 631 s each on 16 vCPUs (AMD EPYC).", "PBEsol residual resistivity in the DFT code, 13 runs (239 to 241 atoms): 426 to 794 s each on 16 vCPUs (AMD EPYC, Intel Xeon).", "RPBE residual resistivity in the DFT code, 12 runs (239 to 241 atoms): 444 to 849 s each on 16 vCPUs (AMD EPYC).", "LAK residual resistivity in the DFT code, 13 runs (239 to 241 atoms): 472 to 963 s each on 16 vCPUs (AMD EPYC).", "r²SCAN relaxation, 4 runs (239 to 240 atoms): 202 to 315 s each on 16 vCPUs (AMD EPYC).", "RPBE residual resistivity in the DFT code (240 atoms): 27 s on one H200."]}